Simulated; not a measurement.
{"formula": "C16H10BrFO", "space_group": "P-1", "property": "refractive index and optical absorption", "method": {"name": "r²SCAN+rVV10 by independent particles, moved to HSE06's gap, without excitons, local fields, phonons or spin–orbit coupling", "program": "dft", "known_error": "In our tests on three crystals of molecules or rare-gas atoms the refractive index was 6 to 9% too high, partly because their relaxed cells are denser than the measured ones."}, "notes": ["Local fields, which are strong in a molecule or a molecular ion, would lower the index most along its bonds, and can halve the birefringence, though they hardly changed a carbonate's.", "The onsets rest on HSE06's gap, which is too narrow in such crystals, and leave out excitons, which lower a real edge and so take back much of that error, or reverse it. In our two tests, that gap lay 0.3 and 0.4 eV above the measured edge of absorption.", "Coordinates of k are in the reciprocal axes of the conventional cell.", "The remaining notes are on the crystal's structure and ground state.", "In a crystal of molecules, the gap in r²SCAN+rVV10 was typically 35 to 45% narrower than by G₀W₀ in our tests."], "values": {"refractive_index_at_long_wavelengths": 1.92, "electronic_permittivity": 3.75, "refractive_index_at_589_nm": 2.04, "refractive_index_at_589_nm_by_polarisation": {"nearly perpendicular to the ac plane": 1.59, "at 29° from a": 2.05, "at 34° from c": 2.49}, "birefringence_at_long_wavelengths": 0.659, "birefringence_at_589_nm": 0.892, "abbe_number": 6.9, "onset_of_direct_absorption_at_1_per_μm_eV": 3.03, "onset_above_band_gap_eV": 0.02, "onset_of_direct_absorption_at_10_per_μm_eV": 3.04, "direct_absorption_at_589_nm_per_μm": 0, "efficiency_of_an_ideal_solar_cell_0.5_μm_thick_by_direct_absorption_percent": 4.2}, "structure": {"cell": {"a": 7.2, "b": 7.196, "c": 13.059, "alpha": 102.77, "beta": 96.43, "gamma": 111.96}, "sites": [["C", "2i", 0.0026, 0.1432, 0.3227], ["C", "2i", 0.0591, 0.8681, 0.7838], ["C", "2i", 0.0471, 0.6782, 0.1857], ["C", "2i", 0.0815, 0.1655, 0.1493], ["C", "2i", 0.0911, 0.6829, 0.2923], ["C", "2i", 0.2021, 0.7017, 0.1294], ["C", "2i", 0.208, 0.1917, 0.3611], ["C", "2i", 0.2847, 0.2094, 0.1895], ["C", "2i", 0.2865, 0.7086, 0.3426], ["C", "2i", 0.3099, 0.2185, 0.4711], ["C", "2i", 0.3126, 0.7093, 0.4542], ["C", "2i", 0.3507, 0.2244, 0.2958], ["C", "2i", 0.3962, 0.7269, 0.1748], ["C", "2i", 0.4379, 0.7293, 0.2813], ["C", "2i", 0.4416, 0.7288, 0.643], ["C", "2i", 0.4724, 0.7373, 0.5308], ["H", "2i", -0.0258, 0.6714, 0.3393], ["H", "2i", 0.0318, 0.1586, 0.0667], ["H", "2i", 0.1026, 0.3413, 0.8532], ["H", "2i", 0.1039, 0.888, 0.6243], ["H", "2i", 0.2168, 0.9014, 0.8171], ["H", "2i", 0.1701, 0.6818, 0.4823], ["H", "2i", 0.3299, 0.575, 0.6424], ["H", "2i", 0.386, 0.8441, 0.6799], ["H", "2i", 0.4119, 0.2525, 0.6815], ["H", "2i", 0.5111, 0.7421, 0.1266], ["O", "2i", 0.2226, 0.2076, 0.5467], ["Br", "2i", 0.4746, 0.2474, 0.0977], ["F", "2i", 0.1634, 0.7014, 0.0258]], "relaxed_in": "r²SCAN+rVV10", "starting_structure": "a measured one from the Crystallography Open Database"}, "ground_state": {"method": "r²SCAN+rVV10", "program": "dft", "energy_above_hull_meV_per_atom": 229, "magnetic_order": "none"}, "notes_on_the_results": {"notes": ["Every transition is moved up by 0.65 eV, which makes the least direct gap 3.03 eV, as in HSE06. That is also its band gap, to within 0.02 eV.", "The transition across r²SCAN+rVV10's least direct gap, at the zone-boundary point k = (0.5, −0.5, 0), is allowed: its Kane energy 2|p|²/m is 1.18 eV, as a mean over polarisations.", "Some polarisation reaches 1 per μm at 3.03 eV, and at 3.31 eV all of them do, a spread of 0.28 eV. The first polarisation lies at 39° from c and the last at 38° from a, 85° apart.", "Up to 10 eV, the mean ε₂, smoothed by 0.1 eV, has 6 peaks, of which the lowest in energy and the most prominent are 4.4 at 3.2 eV, 2.7 at 5.1 eV, 5.1 at 5.9 eV and 1.9 at 8.7 eV.", "The mean indices, the absorption, its onsets and the efficiency are from n and k averaged over the three principal polarisations, whose permittivities are the eigenvalues of the complex tensor. The electronic permittivity is the mean of those eigenvalues in the static limit, and so needn't be the mean index squared.", "Sunlight (AM1.5G) offers 1.8 mA/cm² above the band gap of 3.01 eV, of which a film 500 nm thick on a mirror, with no reflection at its front, absorbs 1.7. With only the radiative loss of a perfect absorber with that gap, a film's efficiency would be 4.2%.", "The remaining notes are on the crystal's structure and ground state.", "Its volume ends 7% smaller than in the measured structure from which it began. The calculation leaves out thermal and zero-point expansion."]}, "run_times": {"this_property": ["HSE06 single point with band energies (58 atoms, 18 k-points, bands at 7 k-points): 53 s on 32 vCPUs (Intel Xeon).", "r²SCAN+rVV10 single point with independent-particle optics (58 atoms, 32 k-points, 8-point k-mesh for the optics, 237 bands, k·p interpolation between the k-points): 59 s on 16 vCPUs (Intel Xeon).", "r²SCAN+rVV10 single point with independent-particle optics (58 atoms, 32 k-points, 1 k-point for the optics, 76 empty bands): 66 s on 16 vCPUs (Intel Xeon).", "Together these used 62 vCPU-minutes."]}}